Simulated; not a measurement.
{"formula": "CsBi3Se5", "space_group": "Pnma", "property": "relaxed structure and ground state", "method": {"name": "LAK", "program": "VASP 6.6.1", "in_general": "The crystal is relaxed with density functional theory in VASP, a plane-wave PAW code, using LAK, a meta-GGA functional, with spin. DFT starts from a learned potential's guess (PET-MAD or PET-OMat) where that lies near the starting structure, and from the starting structure too where the guess goes far. A few collinear magnetic orders are tried wherever a moment survives, and the relaxation keeps the starting symmetry unless such an order lowers it. All this is at 0 K, for perfectly ordered crystals, without zero-point energy, spin–orbit coupling, a Hubbard U or long-range dispersion forces. VASP gives the energies, forces and stresses, and our own optimiser moves the atoms and the cell, with the stress corrected for the finite cutoff.", "caveats": ["Spin–orbit coupling, which is left out, may narrow or close this gap. In our tests on 266 insulators with bismuth, pooled over methods from PBE and r²SCAN to hybrids and G₀W₀, it took 0.45 eV off the gap in the median, and up to 1.7."]}, "structure": {"cell": {"a": 23.064, "b": 4.271, "c": 12.791}, "sites": [["Cs", "4c", 0.211, 0.25, 0.0112], ["Bi", "4c", 0.0238, 0.25, 0.1368], ["Bi", "4c", 0.1264, 0.25, 0.6924], ["Bi", "4c", 0.4234, 0.25, 0.9025], ["Se", "4c", 0.0605, 0.25, 0.9145], ["Se", "4c", 0.1573, 0.25, 0.4754], ["Se", "4c", 0.3007, 0.25, 0.2512], ["Se", "4c", 0.3871, 0.25, 0.6956], ["Se", "4c", 0.4846, 0.25, 0.141]], "relaxed_in": "LAK", "starting_structure": "a measured one from the Crystallography Open Database", "before_relaxation": {"space_group": "Pnma", "cell": {"a": 22.74, "b": 4.171, "c": 12.472}, "sites": [["Cs", "4c", 0.212, 0.25, 0.0115], ["Bi", "4c", 0.0238, 0.25, 0.1366], ["Bi", "4c", 0.1237, 0.25, 0.6937], ["Bi", "4c", 0.4255, 0.25, 0.9062], ["Se", "4c", 0.0633, 0.25, 0.9154], ["Se", "4c", 0.1561, 0.25, 0.4714], ["Se", "4c", 0.3011, 0.25, 0.2526], ["Se", "4c", 0.388, 0.25, 0.6942], ["Se", "4c", 0.4808, 0.25, 0.139]]}}, "values": {"volume_Å3_per_atom": 35.0, "density_g_per_cm3": 6.09, "formation_energy_eV_per_atom": -0.598, "band_gap_eV": 1.47, "least_direct_gap_eV": 1.56, "magnetic_order": "none"}, "measured": ["Measured at an unlisted temperature: a = 22.740 Å, b = 4.171 Å and c = 12.472 Å (Kim et al., Chemical Communications, 2006; COD 7100873). The relaxed volume is 6.5% larger. In the measured cell, the relaxed fractional coordinates put every atom within 0.09 Å of its measured place."], "notes_on_the_results": {"notes": ["Relaxed CsBi₃Se₅: space group Pnma, 36 atoms in the primitive cell, 35.00 Å³ per atom, 6.09 g/cm³", "Neighbours: Cs has 8 Se at 3.68 to 3.96 Å. Bi1 has 6 Se at 2.96 to 3.06 Å [BiSe₆ octahedron]. Bi2 has 6 Se (3 at 2.82 to 2.87 and 3 at 3.22 to 3.40 Å). Bi3 has 6 Se at 2.78 to 3.36 Å [BiSe₆ octahedron, uneven bonds, angles 83 to 96°]. Se1 has 4 Bi (2 at 2.96, 1 at 2.97 and 1 at 3.22 Å) and 1 Cs at 3.68 Å. Se2 and Se4 have 3 Bi at 2.78 to 3.06 Å and 2 Cs at 3.74 to 3.91 Å. Se3 has 2 Bi at 2.82 Å (98° apart) and 3 Cs (1 at 3.70 and 2 at 3.96 Å). Se5 has 6 Bi at 2.98 to 3.40 Å.", "Formation energy: −0.598 eV per atom, from bcc Cs (space group Im-3m), rhombohedral Bi (space group R-3m) and trigonal Se (space group P3_121).", "Magnetism: no moments survive from a start with parallel spins.", "Band gap (LAK): 1.47 eV, indirect, from a point near k = (0, 0.17, 0.08) to the zone-boundary point k = (0, 0, 0.5). The least direct gap is 1.56 eV, at a point near k = (0.06, 0, 0.47). Spin–orbit coupling, which is left out, may narrow or close this gap. In our tests on 266 insulators with bismuth, pooled over methods from PBE and r²SCAN to hybrids and G₀W₀, it took 0.45 eV off the gap in the median, and up to 1.7. Here k is in the reciprocal axes of the conventional cell."]}, "run_times": {"this_calculation": ["The learned potential PET-MAD, first guess at the structure, which DFT may not use (36 atoms): 13 s on 4 vCPUs (AMD EPYC).", "VASP, LAK single point, 2 runs (36 atoms): 8.9 min (6 k-points, spin-polarised, light settings) and 12 min (20 k-points) on 16 vCPUs.", "The learned potential PET-OMat, finite-difference Hessian to precondition DFT's relaxation (36 atoms): 13 s on 4 vCPUs (AMD EPYC).", "VASP, LAK relaxation (36 atoms, 6 k-points, 5 steps): 19 min on 16 vCPUs (AMD EPYC).", "VASP, LAK single point with band energies (36 atoms, 10 k-points, bands at 74 k-points): 69 min on 16 vCPUs (AMD EPYC).", "Together these used 29 vCPU-hours."]}}